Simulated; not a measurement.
{"formula": "Ba2AlZrS5", "space_group": "Cmc2_1", "property": "Bader charges", "method": {"name": "r²SCAN+rVV10, with Bader's analysis of the density", "program": "our DFT code", "known_error": "In our tests on over 100 crystals, our DFT code's and VASP's mean charges of an element differed by 0.01 e in the median, and by about 0.3 e at most, in perchlorates, where our DFT code's match a calculation with all the electrons."}, "notes": ["Sites are numbered by element in the order of the structure's list, and are given only where an element's atoms differ by 0.05 e or more.", "A Bader charge is not an oxidation state: in a salt it's usually smaller, and in an alloy it also counts how the atoms share the space.", "Our own script averages the atoms' charges, and gives any maximum of the density on a bond between two like atoms of a non-metal or metalloid to those atoms.", "Electrons between the atoms, as in an electride, count as an atom's unless the density has a maximum there."], "caution": "The crystal's structure or ground state is in some doubt; see the notes after the results.", "values": {"mean_charges_e": {"Ba": 1.46, "Al": 2.33, "Zr": 1.95, "S": -1.44}, "charges_of_unlike_sites_e": {"S1": -1.54, "S2": -1.35, "S3": -1.51, "S4": -1.31, "S5": -1.49}, "mean_basin_volumes_Å3": {"Ba": 25.4, "Al": 5.4, "Zr": 14.1, "S": 30.5}}, "structure": {"cell": {"a": 3.906, "b": 17.693, "c": 12.892}, "sites": [["Ba", "4a", 0, 0.1209, 0], ["Ba", "4a", 0, 0.1353, 0.3692], ["Al", "4a", 0, 0.4411, 0.2559], ["Zr", "4a", 0, 0.2063, 0.6621], ["S", "4a", 0, 0.0475, 0.659], ["S", "4a", 0, 0.2965, 0.0304], ["S", "4a", 0, 0.3158, 0.3051], ["S", "4a", 0, 0.3457, 0.6813], ["S", "4a", 0, 0.5007, 0.4048]], "relaxed_in": "r²SCAN+rVV10", "starting_structure": "a calculated one from the Alexandria database"}, "ground_state": {"method": "r²SCAN+rVV10", "program": "our DFT code", "energy_above_hull_meV_per_atom": 73, "magnetic_order": "ferromagnetic", "kind_of_order_is_decided_in_this_method": false}, "notes_on_the_results": {"notes": ["The remaining notes are on the crystal's structure and ground state.", "The magnetic order is undecided, since the lowest states are too close to rank with confidence. DFT often gives a metal weak moments that the real one lacks, so this one's may not be real."]}, "run_times": {"this_property": ["Our DFT code, r²SCAN+rVV10 single point with Bader charges (18 atoms, 320 k-points, spin-polarised): 2.1 min on 16 vCPUs (AMD EPYC)."]}}